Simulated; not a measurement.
{"formula": "AmOF", "space_group": "R-3m", "property": "orbital make-up of the electronic states", "method": {"name": "r²SCAN, with Löwdin's projections of the states", "program": "our DFT code", "known_error": "In our tests on 61 crystals, our DFT code and VASP agreed within 0.05 eV on a centre and 1 point on a share nine times in ten, but another choice of orbitals often changes a share by 10 to 60% of itself, and typically moves a centre by 0.1 eV, or by 0.3 for an early metal's d and 0.7 for a metal's p."}, "notes": ["Our DFT code projects the states on free atoms' orbitals, made orthogonal by Löwdin's method, and our own script averages over energy, so counts and shares are approximate.", "A shell's centre is the mean energy of the middle 80% of its filled states, over all its element's atoms, and its marks are the means around their 10% and 90% points. Its count includes its share of the bonds, so a formally empty shell has one too.", "What a shell has below the lowest energy that is counted, as in the 2s bands of N, O and F, is left out, so its count can be short.", "Energies are from the valence-band top, and states are counted down to −12 eV. A shell may have gaps between its marks, so its centre is a mean and needn't be a level. Weight in a distant band can pull a mark far out, and the centre too.", "In reality the 5f states of Am are much changed by spin–orbit coupling and by correlation, which are left out, so their figures are only a rough guide.", "The shares of the highest filled and the lowest empty state are means over any states that are degenerate with them. Those within 0.3 eV can differ, since a flatter band nearby can outweigh that state.", "The rest of the states lies in shells that aren't named, such as most elements' outer s, or in no orbital, as between the atoms. Most metals' empty p shells aren't projected on, so their neighbours' counts and shares take in part of that weight.", "The d shell of Am is wide enough to take in part of the neighbours' states, so its weight in the filled states can be too high.", "The remaining notes are on the crystal's structure and ground state.", "Nearly all the compounds of Am from which the hull is built are copies of like elements' compounds, so a missing competing phase is likelier than usual.", "A partly filled 5f shell has several states in r²SCAN, and a calculation can end in one that is up to 0.1 eV per atom above the lowest, with another gap and another ranking of the magnetic orders. In our tests against measurement, r²SCAN bound trivalent americium too weakly, by about 0.8 eV for each Am atom, and tetravalent by 0.4. So it can make americium divalent where it really isn't.", "The ground state's moments on americium are the spins alone, without the orbital moments that spin–orbit coupling brings. In trivalent americium, the usual kind, the orbital moment cancels the spin, so americium may really have no moment.", "r²SCAN puts the filled 5f levels of americium too high and the empty ones too low, so the real gap may be much wider than r²SCAN's, as it was by 1.5 to 2 eV in our tests of three dioxides.", "The ground state's two gaps alone don't show whether spin–orbit coupling has inverted the bands.", "With spin–orbit coupling a gap in r²SCAN is usually too narrow, unless the bands are inverted, so it needn't be nearer the real one than the gap without.", "r²SCAN can choose the wrong magnetic order, or give one to a crystal that really has none."], "structure": {"cell": {"a": 3.95, "c": 19.601}, "sites": [["Am", "6c", 0, 0, 0.2415], ["O", "6c", 0, 0, 0.1231], ["F", "6c", 0, 0, 0.3705]], "relaxed_in": "r²SCAN", "starting_structure": "a guess, made by putting other elements into another crystal's structure, with its cell estimated from like compounds, by learned potentials and a fit to DFT's volumes"}, "values": {"filled_shells": {"Am 6d": {"electrons_per_atom": 1.1, "centre_eV": -4.75, "lower_mark_eV": -6.7, "upper_mark_eV": -2.7}, "Am 5f": {"electrons_per_atom": 6.2, "centre_eV": -0.6, "lower_mark_eV": -2.3, "upper_mark_eV": -0.1}, "O 2p": {"electrons_per_atom": 4.8, "centre_eV": -3.54, "lower_mark_eV": -4.5, "upper_mark_eV": -2.4}, "F 2p": {"electrons_per_atom": 5.5, "centre_eV": -6.12, "lower_mark_eV": -6.8, "upper_mark_eV": -4.9}}, "shares_within_0.3_eV_of_the_valence_band_top_percent": {"Am 5f": 91, "O 2p": 6, "F 2p": 2, "Am 6d": 1, "the rest": 1}, "shares_within_0.3_eV_of_the_conduction_band_bottom_percent": {"Am 5f": 88, "O 2p": 5, "F 2p": 3, "Am 6d": 2, "the rest": 2}, "shares_of_the_highest_filled_state_percent": {"Am 5f": 87, "O 2p": 6, "F 2p": 4, "Am 6d": 2, "the rest": 1}, "shares_of_the_lowest_empty_state_percent": {"Am 5f": 93, "F 2p": 2, "O 2p": 1, "Am 6d": 1, "the rest": 3}}, "ground_state": {"method": "r²SCAN", "program": "our DFT code", "energy_above_hull_meV_per_atom": 0, "magnetic_order": "antiferromagnetic"}, "run_times": {"this_property": ["Our DFT code, r²SCAN single point with density of states (6 atoms, 9×9×9 k-mesh, 17×17×17 k-mesh for the density of states, spin-polarised): 42 s on 16 vCPUs (Intel Xeon)."]}}